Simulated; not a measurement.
{"formula": "Cs3Na2Cl5", "space_group": "Immm", "property": "spin–orbit splittings at the band edges", "method": {"name": "r²SCAN with spin–orbit coupling", "program": "dft", "known_error": "In our tests on 11 semiconductors with no atom heavier than tellurium, r²SCAN's split-off energies were typically 5% under the measured ones (in Carrier and Wei, arXiv:cond-mat/0403409), while its gaps are usually too narrow, and its spin splittings have had only one test against measurement (Sakano et al., arXiv:1205.3005)."}, "notes": ["The bands, and so the gap, were made self-consistent with spin–orbit coupling, with no atom moved.", "The crystal has an inversion, which with time reversal keeps every level twofold, so no band's spins are split.", "The remaining notes are on the crystal's structure and ground state.", "The gap of a halide in r²SCAN+rVV10 is typically 25 to 35% too narrow, by our tests."], "structure": {"cell": {"a": 4.23, "b": 5.622, "c": 25.866}, "sites": [["Cs", "2a", 0, 0, 0], ["Cs", "4j", 0.5, 0, 0.3874], ["Na", "4j", 0.5, 0, 0.2152], ["Cl", "2c", 0.5, 0.5, 0], ["Cl", "4i", 0, 0, 0.2798], ["Cl", "4j", 0.5, 0, 0.1114]], "relaxed_in": "r²SCAN+rVV10", "starting_structure": "a calculated one, made by putting other elements into a structure from the Materials Project or the Crystallography Open Database and relaxing it with the learned potential PET-OMat"}, "values": {"r²SCAN_gap_without_the_coupling_eV": 5.61, "r²SCAN_gap_with_the_coupling_eV": 5.57, "valence_top_at": "Γ", "conduction_bottom_at": "Γ", "valence_spin_splitting_meV": 0, "valence_spin_splitting_coefficient_α_eV_Å": 0, "conduction_spin_splitting_meV": 0, "conduction_spin_splitting_coefficient_α_eV_Å": 0}, "ground_state": {"method": "r²SCAN+rVV10", "program": "dft", "energy_above_hull_meV_per_atom": 24, "magnetic_order": "none"}, "notes_on_the_results": {"notes": ["Without the coupling, neither edge is a threefold level that lies clear of the other bands, so no split-off energy is given."]}, "run_times": {"this_property": ["r²SCAN single point, 2 runs (10 atoms): 12 s (40 k-points) and 13 s (144 k-points) on 4 vCPUs (Intel Xeon).", "r²SCAN single point with band energies, 2 runs (10 atoms, 40 k-points): 7 s (bands at 4 k-points) and 21 s (bands at 50 k-points) on 4 vCPUs (Intel Xeon).", "r²SCAN+SOC single point with band energies (10 atoms, 40 k-points, with a search for the band edges over many further k-points): 9 s on 16 vCPUs (AMD EPYC).", "Together these used 5.9 vCPU-minutes."]}}